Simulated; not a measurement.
{"material": "amorphous SiO₂/largely crystalline HfO₂ with an oxide layer of 75% Pb and 25% V", "family": "dipole layers between amorphous silica and largely crystalline hafnia", "design": {"dopant": "Pb", "codopant": "V", "share": 25}, "added_cations_1e14_per_cm2": {"Pb": 5.44, "V": 1.81}, "method": "Learned potentials made this structure. NEP89 quenched the two films, and PET-MAD relaxed them, and then, with every mass set to 25 u, melted the middle of the stack at 5000 K, held it at 3200 K for 4.5 ps, cooled it to 1400 K in 9 ps and then to 100 K, and relaxed it. r²SCAN at 500 eV (PAW, Γ point, dipole correction) then relaxed it for up to 12 steps, towards 0.12 eV/Å. Atoms tagged 0 stayed where the potentials put them, and those tagged 2 moved as one body. The undoped stacks' and crystalline oxides' values were calculated beforehand in the DFT code, with the same PAW files. A threshold shift is the vacuum step of a blank, which is the same stack with a layer of HfO₂, less this stack's.", "check_against_measurements": "This method missed its check: for six elements, differences between mean shifts were 0.32 V off, where 0.25 was allowed and predicting no change gives 0.44. That supports a large change's direction, and not its size. The other quantities are unchecked. No measured shift was compared for Pb. No measured shift was compared for V.", "limits": "There is no silicon channel, gate metal or fixed charge, and the layer was put at the interface by hand. The potentials have no explicit long-range electrostatics. PET-MAD's energies favour large dipoles more than r²SCAN's do, so it probably exaggerates differences between layers. The slab's free faces can set its gap. The melt's height is fixed by an assumed volume for each oxide, which the added thickness mostly repeats.", "note": "This is one small glass. Its step scatters from glass to glass by 0.6 to 1.2 V, depending on the layer, so only the mean of many is a prediction. A state's shares are as the DFT code divides it among the atoms, and another division would give other shares.", "zero_of_the_shifts": "The blank only adds HfO₂ to HfO₂, which should shift nothing, yet its vacuum step lies 0.26 ± 0.05 V from that of the stack with no layer, for an unknown cause. So the zero of these shifts is unsure by about that much, and those from the blank were mostly more negative than the measured ones.", "threshold_shift_of_all_cells_V": {"mean": -0.784, "standard_error": 0.07, "cells": 127, "mean_from_the_stack_with_no_layer": -0.523}, "r2SCAN": {"vacuum_step_hafnia_less_silica_eV": -0.573, "slab_gap_eV": 2.692, "highest_filled_state_shares": {"O": 0.69, "Si": 0.01, "Hf": 0.02, "Pb": 0.28, "V": 0.01}, "lowest_empty_state_shares": {"O": 0.29, "Si": 0.01, "Hf": 0.01, "Pb": 0.11, "V": 0.59}, "threshold_shift_V": -1.256, "largest_force_left_eV_per_angstrom": 0.077, "dopants": {"Pb": {"effective_coordination_number": 3.2, "oxygen_bond_angstrom": 2.308, "share_of_its_oxygens_on_Si": 0.18, "share_of_its_oxygens_on_Hf": 0.65}, "V": {"effective_coordination_number": 3.73, "oxygen_bond_angstrom": 1.707, "share_of_its_oxygens_on_Si": 0.38, "share_of_its_oxygens_on_Hf": 0.25}}, "Si_O_Si_bridges": 45, "oxygens_on_one_Si": 6, "O_O_bonds": 0}, "structure_from_the_learned_potentials": {"cell_angstrom": [10.5, 10.5, 30.0], "elements": "O O Si O O Si O O O O Si Si O Si O O Si Si Si O Si O O O Si Si O O O O Si Si O O O O Si O O O O O Si O Si Si O Si O O O O Si O O O O O O O O Si O Si Si Si O O Si O O O O O Hf O O O O O O Hf Hf Hf Hf O Hf Hf O O O O O O O Hf O Hf O O O O O O Hf O Hf Hf O O Hf O Hf O O O O O Hf Hf Hf O O Hf O O O Hf O O O Hf Hf O O Hf O O O O Hf Hf O O Pb Pb O V Pb O Pb O Pb Pb O O O O V O O O O", "tags": "1001110011011110011100101001010001101000000101000011000101100111111101012112212121111221111122222121122112221122212211111111222211122122121122221111111111111111111", "positions_angstrom": [[9.85, 5.992, 10.97], [4.109, 6.675, 7.56], [1.584, 4.051, 8.083], [9.148, 10.032, 12.307], [7.958, 7.771, 11.917], [0.711, 5.008, 11.043], [2.352, 7.379, 5.807], [8.678, 5.124, 7.7], [4.332, 1.647, 10.306], [8.787, 3.409, 9.786], [1.629, 8.667, 6.527], [8.5, 6.238, 11.894], [1.311, 0.218, 12.344], [1.609, 8.997, 9.653], [6.475, 9.974, 12.543], [1.655, 8.47, 8.153], [7.398, 9.168, 8.616], [3.947, 8.086, 11.082], [7.772, 9.376, 11.735], [2.98, 2.431, 12.408], [3.836, 0.393, 6.385], [2.869, 3.189, 7.615], [3.584, 7.992, 12.675], [0.127, 3.354, 7.919], [2.463, 1.039, 13.15], [7.943, 5.652, 6.336], [7.91, 9.407, 5.516], [0.206, 9.21, 10.417], [6.96, 10.434, 7.696], [2.494, 7.872, 10.398], [5.672, 6.67, 7.98], [6.789, 10.482, 6.075], [5.194, 10.15, 5.835], [2.255, 10.491, 9.719], [5.927, 0.7, 14.901], [5.534, 3.272, 6.741], [10.468, 10.454, 11.455], [0.074, 8.82, 6.039], [6.182, 8.06, 8.675], [6.534, 6.389, 6.648], [7.602, 4.289, 5.464], [2.514, 9.981, 6.133], [3.943, 3.288, 6.386], [4.502, 9.489, 10.373], [9.007, 8.393, 6.242], [5.516, 0.535, 13.365], [3.984, 0.674, 7.99], [2.973, 6.073, 6.554], [8.116, 2.613, 7.367], [3.692, 1.853, 5.631], [10.099, 1.286, 10.624], [1.515, 4.592, 9.674], [9.042, 3.619, 8.214], [3.614, 4.779, 5.731], [7.008, 1.477, 5.431], [4.933, 6.812, 10.854], [8.846, 6.849, 5.689], [0.155, 3.622, 11.671], [1.787, 1.296, 14.616], [8.65, 8.45, 7.84], [5.913, 5.393, 8.948], [3.835, 0.302, 9.57], [8.361, 2.5, 12.238], [9.45, 2.696, 11.093], [4.407, 2.609, 11.6], [5.707, 5.409, 10.578], [7.158, 5.376, 11.357], [4.858, 4.12, 11.161], [7.038, 2.917, 6.201], [7.659, 9.663, 10.131], [1.665, 5.462, 7.305], [5.571, 2.026, 12.604], [0.512, 6.005, 24.563], [6.809, 6.02, 20.823], [2.669, 4.254, 20.404], [8.152, 7.746, 22.554], [5.432, 0.751, 22.749], [1.762, 5.67, 12.1], [8.196, 2.494, 24.509], [4.052, 9.455, 20.796], [0.506, 2.505, 24.568], [5.322, 9.476, 19.144], [2.616, 7.742, 20.427], [0.022, 6.023, 19.01], [5.388, 5.984, 19.408], [0.505, 9.508, 24.569], [6.904, 4.246, 24.136], [7.944, 7.761, 20.407], [9.352, 9.507, 20.835], [5.516, 2.456, 17.133], [4.066, 0.886, 18.992], [0.204, 5.929, 16.834], [8.152, 4.244, 22.551], [8.196, 9.491, 24.514], [5.431, 4.251, 22.746], [1.654, 7.756, 24.14], [0.181, 0.753, 22.752], [2.677, 0.788, 20.444], [2.902, 7.762, 22.553], [4.045, 2.562, 20.899], [9.363, 4.238, 18.925], [8.152, 0.743, 22.556], [5.431, 7.754, 22.748], [9.338, 2.476, 20.86], [5.342, 2.611, 19.162], [0.179, 7.756, 22.753], [4.316, 2.502, 23.035], [6.902, 7.746, 24.139], [8.746, 5.695, 13.407], [4.071, 4.321, 18.949], [1.652, 0.756, 24.143], [8.201, 5.99, 24.509], [9.567, 2.5, 23.038], [9.322, 7.772, 18.863], [5.755, 2.499, 24.563], [2.947, 9.507, 24.514], [1.347, 7.872, 18.703], [1.521, 2.558, 20.638], [7.98, 4.259, 20.419], [0.124, 9.547, 19.153], [0.091, 2.472, 19.162], [1.305, 0.754, 18.942], [4.033, 6.01, 20.943], [7.937, 0.711, 20.399], [2.903, 4.254, 22.55], [2.952, 6.006, 24.504], [2.95, 2.509, 24.512], [9.569, 6.0, 23.037], [1.026, 7.62, 14.012], [1.498, 6.003, 20.476], [1.368, 4.193, 18.68], [9.565, 9.503, 23.04], [6.901, 0.746, 24.14], [6.833, 2.468, 20.556], [5.759, 6.0, 24.56], [4.319, 6.003, 23.032], [3.943, 7.524, 18.877], [0.181, 4.251, 22.752], [9.325, 6.016, 20.81], [1.518, 9.478, 20.665], [1.657, 4.253, 24.138], [4.315, 9.503, 23.039], [5.754, 9.499, 24.567], [2.902, 0.76, 22.557], [7.416, 1.369, 16.677], [2.919, 8.041, 16.88], [3.88, 0.196, 13.311], [0.431, 0.877, 15.826], [9.731, 7.281, 15.334], [4.616, 9.477, 17.201], [1.623, 4.236, 16.44], [9.549, 0.795, 15.001], [3.989, 0.988, 16.447], [7.495, 3.732, 13.675], [0.292, 2.278, 16.905], [6.572, 4.38, 18.918], [3.043, 6.006, 14.546], [6.46, 7.696, 18.915], [2.351, 6.821, 13.323], [6.597, 0.61, 18.747], [6.82, 9.496, 20.658], [9.289, 0.757, 18.864], [0.581, 9.913, 16.724]]}, "structure_after_r2SCAN": {"cell_angstrom": [10.5, 10.5, 30.0], "elements": "O O Si O O Si O O O O Si Si O Si O O Si Si Si O Si O O O Si Si O O O O Si Si O O O O Si O O O O O Si O Si Si O Si O O O O Si O O O O O O O O Si O Si Si Si O O Si O O O O O Hf O O O O O O Hf Hf Hf Hf O Hf Hf O O O O O O O Hf O Hf O O O O O O Hf O Hf Hf O O Hf O Hf O O O O O Hf Hf Hf O O Hf O O O Hf O O O Hf Hf O O Hf O O O O Hf Hf O O Pb Pb O V Pb O Pb O Pb Pb O O O O V O O O O", "tags": "1001110011011110011100101001010001101000000101000011000101100111111101012112212121111221111122222121122112221122212211111111222211122122121122221111111111111111111", "positions_angstrom": [[9.91, 6.004, 10.84], [4.109, 6.675, 7.56], [1.584, 4.051, 8.083], [9.239, 10.026, 12.299], [8.053, 7.765, 11.806], [0.759, 5.041, 11.008], [2.352, 7.379, 5.807], [8.678, 5.124, 7.7], [4.365, 1.721, 10.201], [8.824, 3.391, 9.792], [1.629, 8.667, 6.527], [8.59, 6.238, 11.806], [1.428, 0.215, 12.339], [1.67, 9.006, 9.651], [6.575, 9.932, 12.444], [1.655, 8.47, 8.153], [7.398, 9.168, 8.616], [4.049, 8.139, 11.049], [7.892, 9.363, 11.678], [3.083, 2.437, 12.34], [3.836, 0.393, 6.385], [2.869, 3.189, 7.615], [3.689, 8.063, 12.635], [0.127, 3.354, 7.919], [2.641, 1.019, 13.061], [7.943, 5.652, 6.336], [7.91, 9.407, 5.516], [0.285, 9.219, 10.438], [6.96, 10.434, 7.696], [2.607, 7.898, 10.353], [5.672, 6.67, 7.98], [6.789, 10.482, 6.075], [5.194, 10.15, 5.835], [2.31, 10.501, 9.73], [6.186, 0.8, 14.698], [5.534, 3.272, 6.741], [10.562, 10.473, 11.47], [0.074, 8.82, 6.039], [6.182, 8.06, 8.675], [6.534, 6.389, 6.648], [7.602, 4.289, 5.464], [2.514, 9.981, 6.133], [3.943, 3.288, 6.386], [4.59, 9.55, 10.353], [9.007, 8.393, 6.242], [5.686, 0.568, 13.206], [3.984, 0.674, 7.99], [2.973, 6.073, 6.554], [8.116, 2.613, 7.367], [3.692, 1.853, 5.631], [10.184, 1.319, 10.672], [1.573, 4.585, 9.66], [9.042, 3.619, 8.214], [3.614, 4.779, 5.731], [7.008, 1.477, 5.431], [5.024, 6.86, 10.851], [8.846, 6.849, 5.689], [0.218, 3.669, 11.664], [2.105, 1.286, 14.568], [8.65, 8.45, 7.84], [5.913, 5.393, 8.948], [3.879, 0.332, 9.561], [8.447, 2.554, 12.304], [9.504, 2.724, 11.13], [4.487, 2.642, 11.512], [5.754, 5.441, 10.568], [7.217, 5.386, 11.289], [4.888, 4.176, 11.15], [7.038, 2.917, 6.201], [7.749, 9.692, 10.088], [1.665, 5.462, 7.305], [5.694, 2.026, 12.415], [1.257, 6.152, 24.218], [7.544, 6.17, 20.466], [3.391, 4.394, 20.07], [8.897, 7.894, 22.209], [6.177, 0.898, 22.404], [1.795, 5.768, 12.037], [8.942, 2.642, 24.163], [4.798, 9.57, 20.44], [1.252, 2.652, 24.223], [6.051, 9.62, 18.779], [3.382, 7.884, 20.104], [0.772, 6.143, 18.749], [6.126, 6.134, 19.061], [1.25, 9.655, 24.224], [7.649, 4.393, 23.791], [8.67, 7.918, 20.065], [10.069, 9.616, 20.516], [6.022, 2.634, 16.82], [4.817, 1.023, 18.708], [0.811, 6.161, 16.641], [8.897, 4.391, 22.205], [8.942, 9.638, 24.169], [6.176, 4.398, 22.401], [2.399, 7.904, 23.795], [0.927, 0.9, 22.407], [3.392, 0.931, 20.112], [3.647, 7.909, 22.208], [4.771, 2.727, 20.555], [10.083, 4.375, 18.616], [8.897, 0.89, 22.211], [6.176, 7.901, 22.403], [10.052, 2.624, 20.528], [6.036, 2.798, 18.842], [0.925, 7.903, 22.408], [5.061, 2.649, 22.69], [7.648, 7.894, 23.794], [8.834, 5.657, 13.274], [4.791, 4.49, 18.625], [2.397, 0.903, 23.798], [8.946, 6.138, 24.164], [10.312, 2.647, 22.692], [10.044, 7.923, 18.499], [6.5, 2.646, 24.218], [3.693, 9.654, 24.168], [2.091, 7.99, 18.431], [2.243, 2.689, 20.3], [8.696, 4.397, 20.082], [0.861, 9.685, 18.862], [0.784, 2.603, 18.853], [2.067, 0.9, 18.542], [4.785, 6.165, 20.602], [8.65, 0.848, 20.063], [3.648, 4.401, 22.205], [3.698, 6.153, 24.159], [3.695, 2.656, 24.166], [10.314, 6.147, 22.692], [1.237, 7.766, 13.988], [2.254, 6.13, 20.184], [2.072, 4.323, 18.323], [10.31, 9.65, 22.695], [7.646, 0.893, 23.795], [7.555, 2.601, 20.192], [6.504, 6.147, 24.215], [5.065, 6.15, 22.686], [4.687, 7.633, 18.527], [0.926, 4.398, 22.407], [10.053, 6.179, 20.475], [2.27, 9.644, 20.346], [2.402, 4.4, 23.793], [5.06, 9.65, 22.693], [6.499, 9.646, 24.221], [3.648, 0.907, 22.211], [7.841, 1.537, 16.221], [3.616, 8.114, 16.576], [4.06, 0.196, 13.181], [0.807, 0.849, 15.746], [10.18, 7.848, 15.756], [5.217, 9.638, 16.89], [1.969, 4.386, 16.003], [9.99, 0.595, 14.871], [4.399, 1.159, 16.321], [7.431, 3.948, 13.552], [0.612, 2.328, 16.643], [7.304, 4.52, 18.559], [3.189, 6.019, 14.423], [7.21, 7.848, 18.54], [2.446, 6.899, 13.251], [7.338, 0.729, 18.337], [7.534, 9.646, 20.306], [10.034, 0.866, 18.598], [1.016, 9.807, 16.6]]}, "run_times": ["melt and quench of 2 cells with the learned potential PET-MAD, 64 runs (163 atoms): 3,244 to 5,828 s each on 4 vCPUs (AMD EPYC, Intel Xeon).", "r²SCAN relaxation, 127 runs (163 atoms): 108 to 819 s each on 16 vCPUs (AMD EPYC, Intel Xeon).", "HSE06 single point, 4 runs (163 atoms): 756 to 891 s each on 16 vCPUs (AMD EPYC)."]}